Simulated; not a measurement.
{"formula": "Cs3NpCl6", "space_group": "C2/m", "property": "Mössbauer parameters", "of": {"nucleus": "237Np"}, "method": {"name": "r²SCAN", "program": "dft", "known_error": "In our tests its isomer shifts missed 6 measured ones by 6 mm/s on average, of a range of 92."}, "notes": ["The parameters are for atoms at rest. They are calculated with harder PAW data than usual. Velocities are for the γ ray of 59.54 keV. They are calculated without the U, on the structure and in the magnetic order that r²SCAN+U gave. The coupling is eQVzz, for the ground level's tabulated quadrupole moment Q of +3886 mb (Stone, IAEA, INDC(NDS)-0833, 2021).", "The isomer shift is against NpAl₂, from the density at the nucleus by a straight line that is fitted to the measured shifts of 6 sites. So few sites, of which only one is in a metal, make the known error itself unsure. The one of Np(VI) was missed by 16 mm/s when it was left out of the fit. We haven't compared this nucleus's calculated couplings with measured ones.", "Spin–orbit coupling is left out, which can move the gradients at and beside Np. In our tests it moved some heavy elements' by next to nothing, and Bi's in Bi₂Se₃ by over half.", "The gradients are those of the magnetic state, whose order, uneven filling of the orbitals or slight distortion can give a site a gradient or an asymmetry that the structure's symmetry forbids.", "The remaining notes are on the crystal's structure and ground state.", "The ground state's moments on neptunium are the spins alone, without the orbital moments that spin–orbit coupling brings. The real moments on neptunium, and their order, may be quite different, or they may vanish.", "With spin–orbit coupling a gap in r²SCAN+U is usually too narrow, so it needn't be nearer the real one than the gap without.", "r²SCAN+U can choose the wrong magnetic order, or give one to a crystal that really has none."], "caution": "The crystal's structure or ground state is in some doubt; see the notes after the results.", "values": {"sites": {"Np": {"isomer_shift_mm_per_s": 30, "quadrupole_coupling_mm_per_s": null}}}, "structure": {"cell": {"a": 13.97, "b": 8.064, "c": 8.511, "beta": 122.25}, "sites": [["Cs", "2a", 0, 0, 0], ["Cs", "4i", 0.2417, 0, 0.7276], ["Np", "2d", 0, 0.5, 0.5], ["Cl", "4i", 0.2869, 0, 0.178], ["Cl", "8j", 0.073, 0.2634, 0.3542]], "relaxed_in": "r²SCAN+U (U = 1 eV on Np)", "starting_structure": "a calculated one from the Alexandria database"}, "ground_state": {"method": "r²SCAN+U", "program": "dft", "energy_above_hull_meV_per_atom": 27, "magnetic_order": "ferromagnetic", "kind_of_order_is_decided_in_this_method": false}, "notes_on_the_results": {"notes": ["At Np the calculation gives a quadrupole coupling eQVzz of −18.71 mm/s, from Vzz = −9.56 at 48° to its shortest bond (to Cl) and η = 0.16, with Vzz in 10²¹ V/m².", "No quadrupole coupling is given as a value, since the f shell may be partly filled, and this calculation can't be relied on for which of its orbitals are filled.", "No hyperfine field is given, since at Np it usually comes mostly from the 5f electrons' orbital moment, which needs spin–orbit coupling.", "The remaining notes are on the crystal's structure and ground state.", "The crystal lies 27 meV per atom above another structure of this formula, one built by analogy with a form of Cs₃PrCl₆, in space group C2/c.", "The magnetic order is undecided, since the lowest states are too close to rank with confidence. The spins lie 8.1 Å or more apart and hardly couple, so they would be paramagnetic at all but the lowest temperatures.", "The electrons with a U may settle in several states, and this is the lowest that a search found in this cell."]}, "run_times": {"this_property": ["r²SCAN single point (10 atoms, 3×3×3 k-mesh, spin-polarised): 51 s on 4 vCPUs (Intel Xeon).", "r²SCAN single point (10 atoms, 120 k-points, spin-polarised): 30 s on 16 vCPUs (Intel Xeon).", "r²SCAN single point with electric field gradients (10 atoms, 120 k-points, spin-polarised, 800 eV cutoff): 1.8 min on 16 vCPUs (Intel Xeon).", "Together these used 40 vCPU-minutes."]}}